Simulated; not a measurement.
{"formula": "Hf2FeIr", "space_group": "P4/mmm", "property": "Bader charges", "method": {"name": "r²SCAN, with Bader's analysis of the density", "program": "our DFT code", "known_error": "In our tests on over 100 crystals, our DFT code's and VASP's mean charges of an element differed by 0.01 e in the median, and by about 0.3 e at most, in perchlorates, where our DFT code's match a calculation with all the electrons."}, "notes": ["A Bader charge is not an oxidation state: in a salt it's usually smaller, and in an alloy it also counts how the atoms share the space.", "Our own script averages the atoms' charges, and gives any maximum of the density on a bond between two like atoms of a non-metal or metalloid to those atoms.", "Electrons between the atoms, as in an electride, count as an atom's unless the density has a maximum there.", "The values leave out spin–orbit coupling.", "The remaining notes are on the crystal's structure and ground state.", "r²SCAN puts the magnetic metals Cr, Fe and Co too low in energy beside many of their compounds, so one that has been made can seem unstable, most of all where that element is among its competing phases.", "r²SCAN can give a metal moments that are too large, or that the real one lacks, and can choose the wrong order."], "caution": "The crystal's structure or ground state is in some doubt; see the notes after the results.", "structure": {"cell": {"a": 3.201, "c": 6.466}, "sites": [["Hf", "2g", 0, 0, 0.2392], ["Fe", "1c", 0.5, 0.5, 0], ["Ir", "1d", 0.5, 0.5, 0.5]], "relaxed_in": "r²SCAN", "starting_structure": "a calculated one from the Open Quantum Materials Database"}, "values": {"mean_charges_e": {"Hf": 1.51, "Fe": -1.19, "Ir": -1.83}, "mean_basin_volumes_Å3": {"Hf": 13.2, "Fe": 17.0, "Ir": 22.7}}, "ground_state": {"method": "r²SCAN", "program": "our DFT code", "energy_above_hull_meV_per_atom": 54, "magnetic_order": "ferromagnetic"}, "notes_on_the_results": {"notes": ["The remaining notes are on the crystal's structure and ground state.", "Another structure of this formula, one from the Materials Project in space group Fm-3m, lies 38 meV per atom below the crystal."]}, "run_times": {"this_property": ["Our DFT code, r²SCAN single point with Bader charges (4 atoms, 3,600 k-points, spin-polarised): 2.4 min on 4 vCPUs (Intel Xeon)."]}}